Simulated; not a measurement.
{"formula": "TaVO4", "space_group": "P2_1/c", "property": "refractive index and optical absorption", "method": {"name": "r²SCAN+U by independent particles, moved to HSE06's gap, without excitons, local fields, phonons or spin–orbit coupling", "program": "dft", "known_error": "We have no test on magnets, and in our tests on 54 other crystals with direct gaps over 1.2 eV, it missed the refractive index measured below the gap by 3% on average."}, "notes": ["The onsets share the error of HSE06's gap. In our tests on seven magnetic oxides of Ti or V, HSE06's gap was 0.9 to 2.2 eV wider than the measured one.", "The remaining notes are on the crystal's structure and ground state.", "In our tests on oxides, the gap in r²SCAN with a U missed measured ones by 0.5 eV on average, and was about as often too wide as too narrow.", "r²SCAN+U can choose the wrong magnetic order, or give one to a crystal that really has none."], "caution": "Some of these results are doubtful; see the notes after them.", "structure": {"cell": {"a": 5.603, "b": 4.686, "c": 5.577, "beta": 114.13}, "sites": [["Ta", "2a", 0, 0, 0], ["V", "2d", 0.5, 0, 0.5], ["O", "4e", 0.144, 0.204, 0.3399], ["O", "4e", 0.3417, 0.6963, 0.6444]], "relaxed_in": "r²SCAN+U (U = 1 eV on V)", "starting_structure": "a calculated one from the Alexandria database"}, "values": {"refractive_index_at_long_wavelengths": 2.23, "electronic_permittivity": 4.96, "refractive_index_at_589_nm": 2.32, "refractive_index_at_589_nm_by_polarisation": {"at 7° from a": 2.28, "along b": 2.28, "nearly perpendicular to the ab plane": 2.38}, "birefringence_at_long_wavelengths": 0.093, "birefringence_at_589_nm": 0.099, "abbe_number": null, "onset_of_direct_absorption_at_1_per_μm_eV": 2.72, "onset_above_band_gap_eV": 0.17, "onset_of_direct_absorption_at_10_per_μm_eV": 3.3, "direct_absorption_at_589_nm_per_μm": 0, "efficiency_of_an_ideal_solar_cell_0.5_μm_thick_by_direct_absorption_percent": 7.1}, "ground_state": {"method": "r²SCAN+U", "program": "dft", "energy_above_hull_meV_per_atom": 8, "magnetic_order": "antiferromagnetic"}, "notes_on_the_results": {"notes": ["Every transition is moved up by 1.52 eV, which makes the least direct gap 2.69 eV, as in HSE06. The band gap in HSE06 is 2.55 eV, and without phonons nothing is absorbed between the two.", "The transition across r²SCAN+U's least direct gap is forbidden or nearly so: its Kane energy 2|p|²/m is under 0.01 eV. No transition at that point up to 3.0 eV higher has a mean Kane energy of 1 eV.", "Some polarisation reaches 1 per μm at 2.69 eV, and at 3.21 eV all of them do, a spread of 0.51 eV. The first polarisation lies at 11° from c and the last nearly perpendicular to the bc plane, 85° apart.", "Up to 10 eV, the mean ε₂, smoothed, has peaks of 1.4 at 3.3 eV, 3.7 at 5.5 eV and 6.3 at 8.0 eV.", "The mean index rises by 0.0899 from 656 to 486 nm, for an Abbe number of 14.6, which doesn't count, since the crystal absorbs at or near those wavelengths.", "Sunlight (AM1.5G) offers 5.6 mA/cm² above the band gap of 2.55 eV, of which a film 500 nm thick on a mirror, with no reflection at its front, absorbs 3.4 by direct transitions. With only the radiative loss of a perfect absorber with that gap, a film's efficiency would be 7.1%. That is as uncertain as the absorption near the edge.", "The shift exceeds the gap that it corrects, so the strength of the absorption near the edge is uncertain. Where that absorption is strong, the index is uncertain too, even at long wavelengths. In a magnet one shift for all transitions is crude, and those within an ion's own shell, which colour many such crystals, are missing.", "The remaining notes are on the crystal's structure and ground state.", "The crystal lies 8 meV per atom above another structure of this formula, one from the Materials Project in space group I4_1md."]}, "run_times": {"this_property": ["HSE06 single point with band energies (24 atoms, 24 k-points, bands at 6 k-points, spin-polarised): 1.7 min on 16 vCPUs (AMD EPYC).", "r²SCAN+U single point with independent-particle optics, 2 runs (24 atoms, 144 k-points, spin-polarised): 75 s (1 k-point for the optics, 70 empty bands) and 19 min (103 empty bands) on 16 vCPUs (AMD EPYC).", "Together these used 5.8 vCPU-hours."]}}